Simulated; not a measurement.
{"formula": "Ce3ThO8", "space_group": "Pm-3m", "property": "elastic stiffness", "method": {"name": "r²SCAN, from the stresses under strains of about 1% with the atoms relaxed, at 0 K", "program": "dft", "known_error": "In our tests of r²SCAN on semiconductors and insulators without moments, the bulk modulus was typically 6% from the measured one (167 crystals), and the shear modulus 4%, mostly too high (57)."}, "notes": ["The constants are the independent ones, in Voigt's notation.", "The first three moduli are a polycrystal's, as Hill's means of Reuss's and Voigt's bounds, and they give the sound speeds and the Debye temperature. The hydrostatic bulk modulus is a single crystal's, in the limit of zero pressure. The minimum conductivity is Cahill's estimate of what vibrations alone would carry in the same solid fully disordered, at high temperature, and isn't the crystal's.", "An elastically stable crystal can still have unstable vibrations.", "The values leave out spin–orbit coupling.", "The remaining notes are on the crystal's structure and ground state.", "The gap in r²SCAN is typically 20 to 30% too narrow, by our tests.", "With spin–orbit coupling a gap in r²SCAN is usually too narrow, so it needn't be nearer the real one than the gap without."], "values": {"bulk_modulus_GPa": 192, "shear_modulus_GPa": 79.8, "young_modulus_GPa": 210, "poisson_ratio": 0.32, "elastically_stable": true, "elastic_constants_GPa": {"C11": 364, "C12": 107, "C44": 57.4}, "density_g_per_cm3": 7.87, "hydrostatic_bulk_modulus_GPa": 192, "bulk_modulus_bounds_GPa": [192, 192], "shear_modulus_bounds_GPa": [73.8, 85.8], "universal_anisotropy_index": 0.82, "bulk_over_shear_modulus": 2.41, "young_moduli_along_x_y_z_GPa": [315, 315, 315], "linear_compressibilities_along_x_y_z_per_TPa": [1.73, 1.73, 1.73], "longitudinal_sound_speed_km_per_s": 6.16, "transverse_sound_speed_km_per_s": 3.18, "mean_sound_speed_km_per_s": 3.57, "debye_temperature_K": 443, "minimum_lattice_thermal_conductivity_W_per_m_K": 1.2}, "structure": {"cell": {"a": 5.481}, "sites": [["Ce", "3c", 0, 0.5, 0.5], ["Th", "1a", 0, 0, 0], ["O", "8g", 0.2523, 0.2523, 0.2523]], "relaxed_in": "r²SCAN", "starting_structure": "a calculated one from the Alexandria database"}, "ground_state": {"method": "r²SCAN", "program": "dft", "energy_above_hull_meV_per_atom": 7, "magnetic_order": "none"}, "run_times": {"this_property": ["r²SCAN relaxation in a fixed cell for the elastic constants, 2 runs (12 atoms, 108 k-points, 3 steps): 13 s each on 4 vCPUs (AMD EPYC)."]}}